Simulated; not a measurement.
{"formula": "MgCN2", "space_group": "I-42d", "property": "elastic stiffness", "method": {"name": "r²SCAN, from the stresses under strains of about 1% with the atoms relaxed, at 0 K", "program": "dft", "known_error": "In our tests of r²SCAN on semiconductors and insulators without moments, the bulk modulus was typically 6% from the measured one (167 crystals), and the shear modulus 4%, mostly too high (57)."}, "notes": ["The constants are the independent ones, in Voigt's notation, with x along a and y in the plane of a and b.", "The first three moduli are a polycrystal's, as Hill's means of Reuss's and Voigt's bounds, and they give the sound speeds and the Debye temperature. The hydrostatic bulk modulus is a single crystal's, in the limit of zero pressure. The minimum conductivity is Cahill's estimate of what vibrations alone would carry in the same solid fully disordered, at high temperature, and isn't the crystal's.", "An elastically stable crystal can still have unstable vibrations.", "The remaining notes are on the crystal's structure and ground state.", "The gap in r²SCAN is typically 20 to 30% too narrow, by our tests."], "caution": "Some of these results are doubtful; see the notes after them.", "values": {"bulk_modulus_GPa": 61.0, "shear_modulus_GPa": 17.4, "young_modulus_GPa": 47.5, "poisson_ratio": 0.37, "elastically_stable": true, "elastic_constants_GPa": {"C11": 62.1, "C12": 36.5, "C13": 80.8, "C33": 219, "C44": 20.3, "C66": 10.0}, "density_g_per_cm3": 1.94, "hydrostatic_bulk_modulus_GPa": 39.9, "bulk_modulus_bounds_GPa": [39.9, 82.1], "shear_modulus_bounds_GPa": [14.9, 19.8], "universal_anisotropy_index": 2.7, "bulk_over_shear_modulus": 3.52, "young_moduli_along_x_y_z_GPa": [30.9, 30.9, 86.2], "linear_compressibilities_along_x_y_z_per_TPa": [16.2, 16.2, -7.41], "longitudinal_sound_speed_km_per_s": 6.59, "transverse_sound_speed_km_per_s": 2.99, "mean_sound_speed_km_per_s": 3.37, "debye_temperature_K": 419, "minimum_lattice_thermal_conductivity_W_per_m_K": 1.2}, "structure": {"cell": {"a": 8.897, "c": 5.576}, "sites": [["Mg", "8d", 0.0502, 0.25, 0.125], ["C", "8d", 0.5662, 0.25, 0.125], ["N", "16e", 0.0687, 0.6939, 0.4248]], "relaxed_in": "r²SCAN", "starting_structure": "a guess, made by putting other elements into another crystal's structure, and relaxing or resizing it with learned potentials"}, "ground_state": {"method": "r²SCAN", "program": "dft", "energy_above_hull_meV_per_atom": 94, "magnetic_order": "none"}, "notes_on_the_results": {"notes": ["The crystal is so anisotropic that its polycrystal's bulk modulus, and what follows from that, is only a rough guide.", "The remaining notes are on the crystal's structure and ground state.", "The crystal lies 94 meV per atom above another structure of this formula, one from the Materials Project in space group R-3m."]}, "run_times": {"this_property": ["r²SCAN relaxation in a fixed cell for the elastic constants, 4 runs (16 atoms, 96 k-points): from 12 s (5 steps) to 18 s (4 steps) on 16 vCPUs (AMD EPYC), summing to 57 s.", "r²SCAN relaxation in a fixed cell for the elastic constants (16 atoms, 96 k-points, 1 step): 16 s on 4 vCPUs (AMD EPYC).", "Together these used 16 vCPU-minutes."]}}